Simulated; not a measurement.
{"material": "LaGa₂ on Si(001)", "family": "metallic compounds on silicon and germanium", "design": {"semiconductor": "Si", "face": "(001)", "contact": "LaGa2"}, "name": "LaGa₂ on Si(001)", "semiconductor": "Si", "semiconductor_face": "(001)", "contact": "LaGa2", "contact_structure": "relaxed from COD 8101139", "contact_space_group": "P6/mmm", "spin": "none, so any magnetic order is left out", "terminating_element": null, "segregated_element": null, "method": "Periodic cells of alternating semiconductor and contact, each with two interfaces and its own orientation of the contact, which takes the strain. The learned potential PET-MAD chose each cell's endings and arrangement. Our DFT code then relaxed all but the semiconductor's middle in r²SCAN (PAW, 480 eV). A barrier joins r²SCAN's Fermi level to the bulk's HSE06 band edges through the electrostatic potential in that middle, with spin–orbit coupling in the valence edge. It and the interface energy are means of the cell's two interfaces. The interface energy is against the bulk semiconductor and the strained contact, whose strain energy is the learned potential's, at the chemical potentials given, which are in the middle of any range that is left free, and against the pure element for any added atoms. That with no reservoir has each cell at the potentials that favour it least, of those that the two crystals allow. A relaxation has settled once its forces are under 0.12 eV/Å and the next step promises under 0.03 eV, or once they are under 0.35 eV/Å and two steps have gained under 0.03 eV.", "check_against_measurements": {"summary": "This method failed its comparison with measurements on such contacts. Against published barriers of 12 compound contacts on Si and Ge, half of them sputtered nitrides and most with one reading, it was 0.30 eV off (root mean square). The difference between two contacts was 0.36 eV off, which is worse than the 0.26 eV of predicting none, and had the right sign in only 7 of 18 pairs that differ by 0.2 eV or more. Three of the nitrides, including the worst miss, had an amorphous layer at the interface, which the calculation lacks, but it fails without them too. SiGe and interface energies are unchecked. So these values are this method's, and aren't known to be a real contact's.", "properties": {}}, "notes": ["every interface is clean and at 0 K; the search lets the outer 3 to 4 Å of each crystal mix, which for a reactive metal can take up most or all of the contact, as that may be only 11 Å thick", "the search is short and can miss the lowest arrangement, and the barriers have no image lowering or band bending", "the k-mesh is shifted to leave out the zone's centre, so states at a band's very edge aren't sampled; a negative barrier means that the Fermi level lies in the band, and its size is rough", "VASP supplied the band edges' small steps from the k-mesh to the true extrema, and the spin–orbit shift"], "caution": "Some of these results are doubtful; see the notes after them.", "electron_barrier_eV": 0.32, "hole_barrier_eV": 0.8, "hse06_band_gap_eV": 1.12, "interface_energy_J_per_m2": 0.59, "interface_energy_with_no_reservoir_J_per_m2": 1.19, "values_are": "means over the cells", "cells_without_a_result": 0, "barrier_standard_error_eV": 0.13, "barrier_standard_error_is": "from the difference between a cell's two interfaces", "chemical_potentials_against_the_elements_eV": {"Si": 0.0, "La": -1.23, "Ga": -0.62}, "cells": [{"contact_face": "(10-11)", "contact_strains_percent": [4.3, -5.6], "area_angstrom2": 74.0, "formula": "Ga24La16Si86", "electron_barrier_eV": 0.21, "hole_barrier_eV": 0.91, "interface_energy_J_per_m2": 0.5, "rough_electron_barriers_at_the_semiconductors_upper_and_lower_faces_from_the_field_in_its_middle_eV": [0.41, 0.02], "k_mesh": [4, 4, 1], "largest_force_eV_per_angstrom": 0.095, "relaxation_settled": true, "thickest_mixed_layer_angstrom": 2.3, "contact_atoms": 40, "contact_atoms_over_3.6_angstrom_from_the_semiconductors": 21, "structure_from_the_learned_potential": {"lattice_angstrom": [[3.846, 7.693, 0.0], [-7.693, 3.846, 0.0], [1.28, -1.539, 36.344]], "species": ["Ga", "Ga", "Ga", "La", "La", "La", "Ga", "Ga", "Ga", "Ga", "Ga", "Ga", "La", "La", "La", "Si", "Si", "Si", "Si", "Si", "Si", "Si", "La", "Si", "Si", "Si", "Si", "Si", "Si", "Si", "Si", "Si", "Si", "Si", "Si", "Si", "Si", "Si", "Si", "Si", "Si", "Si", "Si", "Si", "Si", "Si", "Si", "Si", "Si", "Si", "Si", "Si", "Si", "Si", "Si", "Si", "Si", "Si", "Si", "Si", "Si", "Si", "Si", "Si", "Si", "Si", "Si", "Si", "Si", "Si", "Si", "Si", "Si", "Si", "Si", "Si", "Si", "Si", "Si", "Si", "Si", "Si", "Si", "Si", "Si", "Si", "Si", "Si", "Si", "Si", "Si", "Si", "Si", "Si", "Si", "Si", "Si", "Si", "Si", "Si", "Si", "Si", "La", "La", "La", "Ga", "Ga", "Ga", "Ga", "Ga", "Ga", "La", "La", "La", "Ga", "Ga", "Ga", "Ga", "Ga", "Ga", "La", "La", "La", "Ga", "Ga", "Ga"], "cartesian_positions_angstrom": [[1.685, 8.653, -15.782], [-5.999, 6.022, -15.772], [-2.162, 7.399, -15.73], [0.53, 5.714, -15.502], [-3.313, 10.777, -15.423], [-3.292, 4.394, -15.4], [-4.473, 7.748, -15.066], [-0.573, 2.664, -15.083], [-0.567, 9.096, -14.964], [-0.962, 4.042, -13.079], [-4.967, 8.988, -13.009], [-4.774, 2.607, -12.747], [-2.019, 1.014, -12.583], [-5.883, 5.892, -12.568], [-2.201, 7.399, -12.562], [0.503, 5.847, -12.372], [-3.306, 10.589, -12.291], [-3.171, 4.318, -12.112], [-3.718, 5.831, -10.357], [-0.127, 9.111, -10.261], [0.076, 6.743, -10.18], [-0.02, 1.02, -10.111], [-0.232, 3.867, -10.09], [-3.764, 10.238, -10.028], [-5.691, 5.659, -9.001], [-2.025, 1.782, -8.879], [1.935, 5.892, -8.889], [-1.945, 5.921, -8.861], [-1.884, 9.624, -8.782], [-5.784, 7.675, -7.623], [-1.928, 3.848, -7.545], [-5.687, 3.864, -7.462], [-1.97, 7.739, -7.41], [1.914, 7.682, -7.374], [-0.027, 7.69, -6.081], [-3.801, 3.855, -6.113], [-3.913, 7.696, -6.131], [-7.646, 3.852, -6.112], [0.008, 3.834, -6.178], [0.0, 9.616, -4.76], [-3.846, 5.77, -4.76], [-3.846, 9.616, -4.76], [0.0, 1.923, -4.76], [0.0, 5.77, -4.76], [1.923, 5.77, -3.4], [-1.923, 1.923, -3.4], [-1.923, 5.77, -3.4], [-1.923, 9.616, -3.4], [-5.77, 5.77, -3.4], [1.923, 7.693, -2.04], [-1.923, 3.846, -2.04], [-1.923, 7.693, -2.04], [-5.77, 3.846, -2.04], [-5.77, 7.693, -2.04], [-3.846, 7.693, -0.68], [-7.693, 3.846, -0.68], [0.0, 3.846, -0.68], [0.0, 7.693, -0.68], [-3.846, 3.846, -0.68], [-3.846, 9.616, 0.68], [0.0, 1.923, 0.68], [0.0, 5.77, 0.68], [0.0, 9.616, 0.68], [-3.846, 5.77, 0.68], [-1.923, 5.77, 2.04], [-1.923, 9.616, 2.04], [-5.77, 5.77, 2.04], [1.923, 5.77, 2.04], [-1.923, 1.923, 2.04], [-1.923, 7.693, 3.4], [-5.77, 3.846, 3.4], [-5.77, 7.693, 3.4], [1.923, 7.693, 3.4], [-1.923, 3.846, 3.4], [0.0, 3.846, 4.76], [0.0, 7.693, 4.76], [-3.846, 3.846, 4.76], [-3.846, 7.693, 4.76], [-3.846, 11.539, 4.76], [-0.02, 5.774, 6.175], [-0.021, 9.611, 6.096], [-3.823, 5.775, 6.149], [-3.915, 9.606, 6.108], [0.068, 1.926, 6.098], [-1.881, 1.918, 7.358], [-1.99, 9.603, 7.407], [-5.726, 5.752, 7.532], [1.904, 5.779, 7.557], [-1.939, 5.782, 7.583], [-1.947, 3.751, 8.806], [2.023, 7.784, 8.821], [-5.784, 3.761, 8.828], [-5.762, 7.679, 8.935], [-1.903, 7.78, 8.9], [-3.866, 3.016, 9.982], [0.118, 8.293, 10.057], [-0.09, 3.497, 10.159], [0.074, 0.196, 10.281], [-3.831, 7.822, 10.307], [-4.342, 9.796, 11.662], [-0.533, 4.764, 12.049], [-4.312, 3.481, 12.203], [-1.724, 1.7, 12.295], [-5.636, 6.657, 12.327], [-1.689, 8.072, 12.429], [1.171, 6.252, 12.75], [-2.747, 5.11, 12.857], [-6.625, 3.603, 12.819], [0.69, 7.602, 14.807], [0.604, 1.182, 14.812], [-3.199, 6.391, 14.87], [-4.31, 9.718, 15.197], [-0.456, 4.618, 15.242], [-4.311, 3.334, 15.279], [-5.49, 6.732, 15.543], [-1.641, 1.641, 15.559], [-1.585, 8.027, 15.61], [-2.03, 9.272, 17.705], [-2.026, 2.873, 17.704], [1.795, 4.161, 17.655], [-3.178, 6.292, 18.075], [0.682, 7.595, 18.086], [0.684, 1.158, 18.048], [-4.308, 3.273, 18.465], [-0.475, 4.602, 18.468], [-4.317, 9.714, 18.424]]}, "structure_relaxed_in_r2scan": {"lattice_angstrom": [[3.846, 7.693, 0.0], [-7.693, 3.846, 0.0], [1.27, -1.533, 36.368]], "species": ["Ga", "Ga", "Ga", "La", "La", "La", "Ga", "Ga", "Ga", "Ga", "Ga", "Ga", "La", "La", "La", "Si", "Si", "Si", "Si", "Si", "Si", "Si", "La", "Si", "Si", "Si", "Si", "Si", "Si", "Si", "Si", "Si", "Si", "Si", "Si", "Si", "Si", "Si", "Si", "Si", "Si", "Si", "Si", "Si", "Si", "Si", "Si", "Si", "Si", "Si", "Si", "Si", "Si", "Si", "Si", "Si", "Si", "Si", "Si", "Si", "Si", "Si", "Si", "Si", "Si", "Si", "Si", "Si", "Si", "Si", "Si", "Si", "Si", "Si", "Si", "Si", "Si", "Si", "Si", "Si", "Si", "Si", "Si", "Si", "Si", "Si", "Si", "Si", "Si", "Si", "Si", "Si", "Si", "Si", "Si", "Si", "Si", "Si", "Si", "Si", "Si", "Si", "La", "La", "La", "Ga", "Ga", "Ga", "Ga", "Ga", "Ga", "La", "La", "La", "Ga", "Ga", "Ga", "Ga", "Ga", "Ga", "La", "La", "La", "Ga", "Ga", "Ga"], "cartesian_positions_angstrom": [[1.664, 8.72, -15.831], [-6.042, 6.162, -15.889], [-2.175, 7.469, -15.819], [0.557, 5.69, -15.478], [-3.311, 10.76, -15.388], [-3.302, 4.408, -15.343], [-4.444, 7.722, -15.025], [-0.578, 2.672, -15.074], [-0.575, 9.096, -14.996], [-0.966, 4.058, -13.056], [-4.921, 9.05, -13.014], [-4.798, 2.703, -12.897], [-2.003, 0.98, -12.585], [-5.916, 5.932, -12.604], [-2.138, 7.348, -12.541], [0.54, 5.856, -12.374], [-3.271, 10.659, -12.267], [-3.189, 4.361, -12.14], [-3.774, 5.884, -10.347], [-0.098, 9.112, -10.271], [0.082, 6.756, -10.163], [-0.034, 1.007, -10.107], [-0.243, 3.879, -10.08], [-3.784, 10.217, -10.02], [-5.712, 5.658, -8.961], [-2.023, 1.767, -8.857], [1.931, 5.864, -8.863], [-1.989, 5.906, -8.848], [-1.874, 9.614, -8.809], [-5.776, 7.663, -7.585], [-1.955, 3.844, -7.523], [-5.694, 3.848, -7.469], [-1.968, 7.735, -7.423], [1.915, 7.665, -7.371], [-0.033, 7.689, -6.086], [-3.818, 3.852, -6.103], [-3.899, 7.692, -6.123], [-7.645, 3.848, -6.115], [-0.001, 3.834, -6.173], [0.0, 9.616, -4.76], [-3.846, 5.77, -4.76], [-3.846, 9.616, -4.76], [0.0, 1.923, -4.76], [0.0, 5.77, -4.76], [1.923, 5.77, -3.4], [-1.923, 1.923, -3.4], [-1.923, 5.77, -3.4], [-1.923, 9.616, -3.4], [-5.77, 5.77, -3.4], [1.923, 7.693, -2.04], [-1.923, 3.846, -2.04], [-1.923, 7.693, -2.04], [-5.77, 3.846, -2.04], [-5.77, 7.693, -2.04], [-3.846, 7.693, -0.68], [-7.693, 3.846, -0.68], [0.0, 3.846, -0.68], [0.0, 7.693, -0.68], [-3.846, 3.846, -0.68], [-3.846, 9.616, 0.68], [0.0, 1.923, 0.68], [0.0, 5.77, 0.68], [0.0, 9.616, 0.68], [-3.846, 5.77, 0.68], [-1.923, 5.77, 2.04], [-1.923, 9.616, 2.04], [-5.77, 5.77, 2.04], [1.923, 5.77, 2.04], [-1.923, 1.923, 2.04], [-1.923, 7.693, 3.4], [-5.77, 3.846, 3.4], [-5.77, 7.693, 3.4], [1.923, 7.693, 3.4], [-1.923, 3.846, 3.4], [0.0, 3.846, 4.76], [0.0, 7.693, 4.76], [-3.846, 3.846, 4.76], [-3.846, 7.693, 4.76], [-3.846, 11.539, 4.76], [-0.014, 5.775, 6.168], [-0.02, 9.613, 6.102], [-3.826, 5.775, 6.147], [-3.913, 9.605, 6.104], [0.06, 1.928, 6.096], [-1.886, 1.925, 7.363], [-1.993, 9.603, 7.411], [-5.736, 5.757, 7.524], [1.908, 5.78, 7.553], [-1.934, 5.79, 7.571], [-1.945, 3.768, 8.799], [2.023, 7.788, 8.811], [-5.805, 3.773, 8.819], [-5.766, 7.681, 8.92], [-1.896, 7.779, 8.887], [-3.876, 3.031, 9.949], [0.12, 8.313, 10.041], [-0.081, 3.519, 10.159], [0.063, 0.156, 10.299], [-3.821, 7.752, 10.29], [-4.338, 9.76, 11.674], [-0.562, 4.851, 11.99], [-4.325, 3.441, 12.188], [-1.729, 1.732, 12.285], [-5.66, 6.699, 12.312], [-1.669, 8.103, 12.402], [1.203, 6.177, 12.826], [-2.76, 5.089, 12.815], [-6.623, 3.605, 12.833], [0.688, 7.641, 14.776], [0.617, 1.234, 14.774], [-3.187, 6.412, 14.804], [-4.3, 9.728, 15.168], [-0.453, 4.616, 15.208], [-4.309, 3.341, 15.244], [-5.414, 6.604, 15.672], [-1.605, 1.592, 15.612], [-1.548, 7.942, 15.67], [-2.047, 9.324, 17.668], [-2.057, 2.975, 17.634], [1.769, 4.269, 17.593], [-3.177, 6.286, 18.072], [0.688, 7.574, 18.089], [0.658, 1.145, 18.057], [-4.287, 3.214, 18.516], [-0.437, 4.505, 18.552], [-4.284, 9.643, 18.503]]}}, {"contact_face": "(10-10)", "contact_strains_percent": [0.1, -4.2], "area_angstrom2": 74.0, "formula": "Ga24La17Si87", "electron_barrier_eV": 0.43, "hole_barrier_eV": 0.69, "interface_energy_J_per_m2": 0.68, "rough_electron_barriers_at_the_semiconductors_upper_and_lower_faces_from_the_field_in_its_middle_eV": [0.27, 0.58], "k_mesh": [4, 4, 1], "largest_force_eV_per_angstrom": 0.04, "relaxation_settled": true, "thickest_mixed_layer_angstrom": 1.2, "contact_atoms": 41, "contact_atoms_over_3.6_angstrom_from_the_semiconductors": 25, "structure_from_the_learned_potential": {"lattice_angstrom": [[3.846, 7.693, 0.0], [-7.693, 3.846, 0.0], [2.679, -0.43, 37.099]], "species": ["Ga", "Ga", "Ga", "Ga", "Ga", "Ga", "Ga", "Ga", "La", "La", "La", "La", "Si", "Si", "Si", "Si", "Si", "Si", "Si", "Si", "Si", "Si", "Si", "Si", "Si", "Si", "Si", "Si", "Si", "Si", "Si", "Si", "Si", "Si", "Si", "Si", "Si", "Si", "Si", "Si", "Si", "Si", "Si", "Si", "Si", "Si", "Si", "Si", "Si", "Si", "Si", "Si", "Si", "Si", "Si", "Si", "Si", "Si", "Si", "Si", "Si", "Si", "Si", "Si", "Si", "Si", "Si", "Si", "Si", "Si", "Si", "Si", "Si", "Si", "Si", "Si", "Si", "Si", "Si", "Si", "Si", "Si", "Si", "Si", "Si", "Si", "Si", "Si", "Si", "Si", "Si", "Si", "Si", "Si", "Si", "Si", "La", "Si", "Si", "Si", "La", "La", "La", "La", "Ga", "Ga", "Ga", "Ga", "Ga", "Ga", "Ga", "Ga", "La", "La", "La", "La", "Ga", "Ga", "Ga", "Ga", "Ga", "Ga", "Ga", "Ga", "La", "La", "La", "La"], "cartesian_positions_angstrom": [[1.91, 7.699, -15.498], [-0.032, 3.872, -15.449], [-1.938, 9.63, -15.324], [-3.888, 5.792, -15.302], [0.938, 5.781, -14.267], [-0.879, 1.894, -14.283], [-4.584, 3.774, -14.04], [-3.044, 7.745, -14.038], [-3.83, 10.698, -12.89], [0.004, 8.537, -12.888], [-5.89, 6.655, -12.697], [-1.778, 4.893, -12.685], [-1.157, 2.036, -11.926], [1.185, 5.662, -11.904], [-4.559, 3.68, -11.586], [-3.112, 7.86, -11.586], [-3.842, 5.77, -10.401], [0.002, 1.06, -10.176], [0.002, 6.646, -10.173], [-3.795, 9.907, -10.058], [-0.05, 9.341, -10.056], [-5.775, 5.749, -8.985], [-1.909, 5.794, -8.986], [-1.875, 1.826, -8.839], [1.881, 5.871, -8.838], [-1.924, 9.62, -8.68], [1.857, 3.855, -7.586], [-1.853, 3.843, -7.588], [-1.983, 7.639, -7.456], [-5.705, 3.907, -7.454], [1.923, 7.695, -7.372], [-0.039, 7.678, -6.096], [-3.767, 3.861, -6.146], [-3.92, 7.679, -6.146], [-7.652, 3.862, -6.097], [0.0, 3.846, -6.144], [0.0, 9.616, -4.76], [-3.846, 5.77, -4.76], [-3.846, 9.616, -4.76], [0.0, 1.923, -4.76], [0.0, 5.77, -4.76], [1.923, 5.77, -3.4], [-1.923, 1.923, -3.4], [-1.923, 5.77, -3.4], [-1.923, 9.616, -3.4], [-5.77, 5.77, -3.4], [1.923, 7.693, -2.04], [-1.923, 3.846, -2.04], [-1.923, 7.693, -2.04], [-5.77, 3.846, -2.04], [-5.77, 7.693, -2.04], [-3.846, 7.693, -0.68], [-7.693, 3.846, -0.68], [0.0, 3.846, -0.68], [0.0, 7.693, -0.68], [-3.846, 3.846, -0.68], [-3.846, 9.616, 0.68], [0.0, 1.923, 0.68], [0.0, 5.77, 0.68], [0.0, 9.616, 0.68], [-3.846, 5.77, 0.68], [-1.923, 5.77, 2.04], [-1.923, 9.616, 2.04], [-5.77, 5.77, 2.04], [1.923, 5.77, 2.04], [-1.923, 1.923, 2.04], [-1.923, 7.693, 3.4], [-5.77, 3.846, 3.4], [-5.77, 7.693, 3.4], [1.923, 7.693, 3.4], [-1.923, 3.846, 3.4], [0.0, 3.846, 4.76], [0.0, 7.693, 4.76], [-3.846, 3.846, 4.76], [-3.846, 7.693, 4.76], [-3.846, 11.539, 4.76], [-0.093, 5.792, 6.119], [0.052, 9.602, 6.094], [-3.845, 5.78, 6.151], [-3.841, 9.616, 6.1], [0.018, 1.903, 6.161], [1.866, 5.871, 7.367], [-1.87, 9.561, 7.402], [-1.91, 1.877, 7.508], [-5.745, 5.786, 7.558], [-1.977, 5.777, 7.593], [1.846, 4.063, 8.787], [-5.674, 3.702, 8.817], [-1.897, 3.771, 8.86], [1.827, 7.644, 8.918], [-1.99, 7.775, 8.966], [-3.826, 10.963, 10.016], [-3.914, 8.626, 10.129], [-0.017, 3.757, 10.278], [-3.719, 3.404, 10.288], [-0.09, 7.491, 10.397], [-4.926, 6.025, 10.791], [-1.063, 5.499, 11.616], [-3.114, 1.598, 11.718], [-6.631, 3.706, 12.06], [1.921, 6.345, 12.669], [-2.118, 8.254, 12.81], [-0.269, 2.448, 13.01], [-3.952, 4.318, 13.184], [-5.044, 7.232, 13.948], [-0.877, 5.335, 14.098], [0.733, 9.164, 14.173], [-3.196, 11.112, 14.359], [-4.062, 9.062, 15.372], [-0.259, 7.296, 15.407], [-2.047, 3.419, 15.449], [-5.975, 5.396, 15.473], [2.672, 8.218, 16.695], [-1.155, 10.148, 16.69], [0.793, 4.388, 16.674], [-3.068, 6.304, 16.669], [-2.118, 3.426, 17.962], [-5.975, 5.353, 17.95], [-0.192, 7.262, 17.942], [-4.057, 9.175, 17.902], [0.78, 9.179, 19.23], [-3.066, 11.091, 19.143], [-1.138, 5.334, 19.233], [-4.971, 7.249, 19.177], [1.706, 6.308, 20.457], [-2.113, 8.214, 20.454], [-0.189, 2.465, 20.467], [-4.013, 4.373, 20.45]]}, "structure_relaxed_in_r2scan": {"lattice_angstrom": [[3.846, 7.693, 0.0], [-7.693, 3.846, 0.0], [2.684, -0.404, 37.101]], "species": ["Ga", "Ga", "Ga", "Ga", "Ga", "Ga", "Ga", "Ga", "La", "La", "La", "La", "Si", "Si", "Si", "Si", "Si", "Si", "Si", "Si", "Si", "Si", "Si", "Si", "Si", "Si", "Si", "Si", "Si", "Si", "Si", "Si", "Si", "Si", "Si", "Si", "Si", "Si", "Si", "Si", "Si", "Si", "Si", "Si", "Si", "Si", "Si", "Si", "Si", "Si", "Si", "Si", "Si", "Si", "Si", "Si", "Si", "Si", "Si", "Si", "Si", "Si", "Si", "Si", "Si", "Si", "Si", "Si", "Si", "Si", "Si", "Si", "Si", "Si", "Si", "Si", "Si", "Si", "Si", "Si", "Si", "Si", "Si", "Si", "Si", "Si", "Si", "Si", "Si", "Si", "Si", "Si", "Si", "Si", "Si", "Si", "La", "Si", "Si", "Si", "La", "La", "La", "La", "Ga", "Ga", "Ga", "Ga", "Ga", "Ga", "Ga", "Ga", "La", "La", "La", "La", "Ga", "Ga", "Ga", "Ga", "Ga", "Ga", "Ga", "Ga", "La", "La", "La", "La"], "cartesian_positions_angstrom": [[1.916, 7.69, -15.439], [0.028, 3.834, -15.434], [-1.908, 9.609, -15.3], [-3.849, 5.771, -15.284], [0.874, 5.777, -14.248], [-0.891, 1.918, -14.254], [-4.657, 3.799, -14.02], [-3.048, 7.749, -14.022], [-3.858, 10.722, -12.862], [0.012, 8.508, -12.862], [-5.895, 6.647, -12.624], [-1.802, 4.895, -12.617], [-1.191, 2.019, -11.898], [1.189, 5.67, -11.893], [-4.629, 3.657, -11.547], [-3.057, 7.874, -11.545], [-3.849, 5.77, -10.371], [-0.015, 1.03, -10.164], [0.011, 6.667, -10.165], [-3.807, 9.888, -10.032], [-0.04, 9.34, -10.028], [-5.797, 5.758, -8.973], [-1.899, 5.781, -8.973], [-1.872, 1.827, -8.818], [1.872, 5.867, -8.82], [-1.924, 9.616, -8.681], [1.852, 3.853, -7.57], [-1.853, 3.84, -7.568], [-1.992, 7.639, -7.456], [-5.701, 3.9, -7.456], [1.924, 7.693, -7.352], [-0.047, 7.676, -6.094], [-3.773, 3.861, -6.14], [-3.921, 7.678, -6.141], [-7.646, 3.863, -6.094], [0.001, 3.847, -6.132], [0.0, 9.616, -4.76], [-3.846, 5.77, -4.76], [-3.846, 9.616, -4.76], [0.0, 1.923, -4.76], [0.0, 5.77, -4.76], [1.923, 5.77, -3.4], [-1.923, 1.923, -3.4], [-1.923, 5.77, -3.4], [-1.923, 9.616, -3.4], [-5.77, 5.77, -3.4], [1.923, 7.693, -2.04], [-1.923, 3.846, -2.04], [-1.923, 7.693, -2.04], [-5.77, 3.846, -2.04], [-5.77, 7.693, -2.04], [-3.846, 7.693, -0.68], [-7.693, 3.846, -0.68], [0.0, 3.846, -0.68], [0.0, 7.693, -0.68], [-3.846, 3.846, -0.68], [-3.846, 9.616, 0.68], [0.0, 1.923, 0.68], [0.0, 5.77, 0.68], [0.0, 9.616, 0.68], [-3.846, 5.77, 0.68], [-1.923, 5.77, 2.04], [-1.923, 9.616, 2.04], [-5.77, 5.77, 2.04], [1.923, 5.77, 2.04], [-1.923, 1.923, 2.04], [-1.923, 7.693, 3.4], [-5.77, 3.846, 3.4], [-5.77, 7.693, 3.4], [1.923, 7.693, 3.4], [-1.923, 3.846, 3.4], [0.0, 3.846, 4.76], [0.0, 7.693, 4.76], [-3.846, 3.846, 4.76], [-3.846, 7.693, 4.76], [-3.846, 11.539, 4.76], [-0.087, 5.786, 6.118], [0.068, 9.603, 6.089], [-3.85, 5.782, 6.149], [-3.835, 9.616, 6.102], [0.003, 1.905, 6.156], [1.875, 5.882, 7.37], [-1.855, 9.567, 7.389], [-1.915, 1.9, 7.529], [-5.758, 5.805, 7.536], [-1.974, 5.769, 7.585], [1.819, 4.071, 8.775], [-5.66, 3.73, 8.779], [-1.914, 3.788, 8.89], [1.845, 7.649, 8.931], [-1.958, 7.77, 8.929], [-3.791, 10.945, 9.989], [-3.909, 8.611, 10.052], [-0.042, 3.8, 10.305], [-3.769, 3.406, 10.296], [-0.082, 7.502, 10.412], [-4.974, 6.066, 10.822], [-1.158, 5.53, 11.65], [-3.043, 1.623, 11.732], [-6.678, 3.753, 12.052], [1.863, 6.349, 12.721], [-2.133, 8.315, 12.767], [-0.264, 2.488, 13.044], [-3.946, 4.344, 13.183], [-4.988, 7.247, 13.991], [-0.935, 5.373, 14.154], [0.761, 9.171, 14.218], [-3.196, 11.151, 14.361], [-4.057, 9.122, 15.409], [-0.245, 7.32, 15.454], [-2.101, 3.458, 15.487], [-5.986, 5.416, 15.486], [2.673, 8.252, 16.745], [-1.168, 10.181, 16.732], [0.782, 4.408, 16.722], [-3.093, 6.322, 16.685], [-2.113, 3.445, 17.994], [-5.979, 5.368, 17.973], [-0.196, 7.281, 17.97], [-4.05, 9.206, 17.932], [0.766, 9.207, 19.261], [-3.076, 11.122, 19.197], [-1.166, 5.37, 19.262], [-5.003, 7.29, 19.203], [1.698, 6.331, 20.448], [-2.128, 8.251, 20.454], [-0.193, 2.476, 20.465], [-4.024, 4.397, 20.456]]}}], "notes_on_the_results": {"notes": ["at electron barriers under 0.11 eV the Fermi level is inside r²SCAN's own conduction band, whose electrons may hold the barrier up", "in 1 of its 2 cells the two crystals have mixed, so the interface isn't abrupt: the barrier there is that of the mixed layer found, and not of the contact's own crystal and face, and the interface energy includes the heat of that reaction, as far as this thin cell and short search let it go", "the search could add or remove atoms at the chemical potentials given, as if from a reservoir, and the interface energy includes what that gained; had the two crystals been their only source, with pure elements left over, the same cells would give 1.19 J/m², or less if those elements reacted in turn"]}, "run_times": ["structure search with the learned potential PET-MAD, 2 runs (126 to 128 atoms): 412 to 616 s each on 16 vCPUs (AMD EPYC).", "r²SCAN relaxation in our DFT code, 2 runs (126 to 128 atoms): 63 to 104 s each on 16 vCPUs (AMD EPYC).", "r²SCAN single point in our DFT code (126 atoms): 360 s on 16 vCPUs (AMD EPYC).", "r²SCAN single point in our DFT code (128 atoms): 83 s on 16 vCPUs (AMD EPYC)."]}